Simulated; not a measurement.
{"formula": "NiCO3", "space_group": "R-3c", "property": "the elastic constants, and the bulk, shear and Young's moduli", "method": {"name": "small strains, starting from the crystal as relaxed in LDA", "program": "our DFT code", "run_in": "LDA", "as_run": ["Our DFT code strained the relaxed crystal, in LDA."], "by_quantity": ["bulk modulus: LDA, Hill's mean"], "in_general": "The cell is strained slightly along each independent direction, its atoms are relaxed, and the elastic constants are read from the stresses, in the ground state's own method and magnetic order. The moduli are Hill's means for a dense polycrystal at 0 K. They say how a perfect crystal gives at first, and nothing of when it yields or breaks. Our DFT code, VASP or ABINIT gives the forces and stresses, and our own scripts fit the constants to them. Outside our DFT code they also relax the atoms, and they correct VASP's stress for its cutoff."}, "notes": ["Our DFT code strained the relaxed crystal, in LDA."], "values": {"bulk_modulus_in_GPa": 169, "shear_modulus_in_GPa": 84, "Young's_modulus_in_GPa": 216}, "structure": {"cell": {"a": 4.517, "c": 14.174}, "sites": [["Ni", "6b", 0, 0, 0], ["C", "6a", 0, 0, 0.25], ["O", "18e", 0.2838, 0, 0.25]], "relaxed_in": "LDA", "starting_structure": "a measured one from the Crystallography Open Database"}, "notes_on_the_results": {"notes": ["Elastic constants in GPa (atoms relaxed under strains of about 1%, x along a and y in the plane of a and b): C₁₁ = 349, C₁₂ = 128, C₁₃ = 110, C₃₃ = 196, C₄₄ = 77.1, C₁₄ = 28.6.", "A polycrystal, by Hill's mean: bulk modulus 169 GPa, shear modulus 83.7 GPa, Young's modulus 216 GPa, Poisson's ratio 0.29."]}, "run_times": {"this_calculation": ["Our DFT code, LDA relaxation in a fixed cell for the elastic constants, 5 runs (10 atoms, 245 k-points, spin-polarised): from 4 s (1 step) to 30 s (5 steps) on 16 vCPUs (AMD EPYC), summing to 84 s."]}}